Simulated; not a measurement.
{"material": "amorphous Si₀.₉Zn₀.₁O₁.₉ on monolayer MoS₂", "family": "amorphous insulators on monolayer channels", "design": {"channel": "MoS2", "host": "Si", "guest": "Zn", "share": 0.1, "nitrogen": 0}, "what": "one periodic stack of amorphous Si₀.₉Zn₀.₁O₁.₉ and monolayer MoS₂, with two interfaces", "formula": "Mo12Zn4H8O88S24Si40", "method": "A stack is periodic, with one perfect trigonal prismatic sheet of 12 formula units between the two faces of a film of the insulator. The film was melted and quenched alone by the learned potential PET-MAD, with every mass set to 25 u, and four hydrogens on each face, which extra anions balance (two H₂O in an oxide). Restraints kept it within 21 Å, the anions apart, and each hydrogen on an anion near its face. That potential, with D3's dispersion, laid the sheet on the film and set the stack's height. Then r²SCAN+rVV10 relaxed its atoms for up to about eight steps at Γ, and r²SCAN at one other k-point lined up the sheet and the film's middle by the potentials at their atoms. The insulator's edges are medians over 6 cells of the glass alone, which PET-MAD quenched and r²SCAN relaxed. They are from PBE0 with 1/ε∞ of exact exchange, in one snapshot of PET-MAD's zero-point and 300 K vibrations. The sheet is cut from the 2H crystal, as r²SCAN+rVV10 relaxes that. Its edges are the free sheet's in HSE06, each moved as spin–orbit coupling moves r²SCAN's. The code is our DFT code, but for the crystal, the spin–orbit shifts and the glass's ε∞, which are VASP's.", "check_against_measurements": {"summary": "This method failed its check, against 20 barriers for holes by photoemission on MoS₂ and WS₂ of one or more layers. A change of insulator was 1.31 eV off (root mean square), where 0.5 was allowed and predicting no change gives 1.28. The values were 1.0 eV off, and the worst, one each of TiO₂ and ZnO, 2.5 eV. Three changes of channel on silica were 0.95 eV off, against 0.57. Six conduction edges by internal photoemission were from 0.4 eV too low to 1.4 eV too high. These figures are from before hydrogen was tethered to the anions in the melt. The channel's gap, which the barrier for electrons subtracts, is unchecked, as are the density, the permittivity and the bonds.", "properties": {}}, "caveats": ["The barriers rest on the dipoles of the film's faces, which the potential and the assumed amount of hydrogen set, and the standard errors leave that out. The potential feels no long-range field, and nothing keeps a film unpolarised. So a stack's barriers are for the film's middle, between faces whose own can differ by 2 eV. An insulator that is grown on a sheet may meet it quite differently, and its screening of the sheet's gap isn't included.", "A stack has a gap if r²SCAN gives it over 0.3 eV at its one k-point. The others are averaged in, and the mean is unsound if they are the majority.", "By our own rule, a cell is partly crystallised if its cations' strongest Bragg peak is over half a perfect crystal's. Glassy ones have 0.15 to 0.4 of it, and some lie between.", "The hybrid's gaps of these glasses can miss those of real films by about 2 eV either way. Silica's is 9.9 eV against a measured 8.9 (Afanas'ev and Stesmans, 2000).", "The quick quench leaves defects in some films, such as molecules of water, or silicon with under four anions."], "against_photoemission": "This very pair wasn't compared. In the check's SiO₂ on monolayer MoS₂, the insulator's conduction edge over the channel's valence edge is 1.41 eV above one group's measured value. In the check's SiO₂ on multilayer MoS₂, the insulator's conduction edge over the channel's valence edge is 0.97 eV above one group's measured value. This design may miss by another amount.", "this_stack": {"electron_barrier_ev": 2.763, "hole_barrier_ev": 4.05, "r2scan_gap_at_one_k_point_ev": 2.126}, "mean_of_all_stacks": {"electron_barrier_ev": 2.503, "hole_barrier_ev": 4.311, "percent_with_a_gap": 100.0}, "partly_crystallised": false, "strongest_bragg_peak_of_the_cations": 0.234, "closest_pair_across_without_hydrogen": {"atoms": "S–O", "angstrom": 2.88}, "hydrogens_on_no_anion": 0, "oxygens_with_two_or_more_hydrogens": 1, "silicons_with_under_four_anions": 0, "quench_ps": 13.8, "structure_from_learned_potential": {"lattice_angstrom": [[11.0, 0.0, 0.0], [-5.5, 9.526, 0.0], [0.0, 0.0, 26.631]], "sites_fractional": [["Mo", 0.1897, 0.7017, 0.0589], ["S", 0.8569, 0.371, 0.0015], ["S", 0.8571, 0.3696, 0.1171], ["Mo", 0.3558, 0.034, 0.0586], ["S", 0.0229, 0.7011, 0.0003], ["S", 0.0234, 0.7028, 0.1172], ["Mo", 0.1894, 0.2009, 0.0581], ["S", 0.8554, 0.8672, 0.9998], ["S", 0.8546, 0.8666, 0.116], ["Mo", 0.356, 0.5347, 0.0584], ["S", 0.0223, 0.202, 0.9998], ["S", 0.023, 0.2027, 0.116], ["Mo", 0.5211, 0.8665, 0.0587], ["S", 0.1894, 0.536, 0.0002], ["S", 0.19, 0.5353, 0.1172], ["Mo", 0.522, 0.3671, 0.0585], ["S", 0.19, 0.034, 0.9999], ["S", 0.1891, 0.0351, 0.1168], ["Mo", 0.6876, 0.7002, 0.0582], ["S", 0.3564, 0.3677, 0.9999], ["S", 0.3553, 0.3674, 0.1167], ["Mo", 0.856, 0.0343, 0.0581], ["S", 0.5221, 0.7015, 0.9999], ["S", 0.522, 0.7007, 0.117], ["Mo", 0.6886, 0.2014, 0.0587], ["S", 0.3556, 0.8675, 0.0003], ["S", 0.3558, 0.8682, 0.1172], ["Mo", 0.856, 0.5363, 0.0592], ["S", 0.5222, 0.2006, 0.0002], ["S", 0.5216, 0.2012, 0.117], ["Mo", 0.0231, 0.8679, 0.0583], ["S", 0.6887, 0.534, 0.0003], ["S", 0.6873, 0.5345, 0.117], ["Mo", 0.0238, 0.3697, 0.0586], ["S", 0.688, 0.0337, 0.0005], ["S", 0.6895, 0.0336, 0.1163], ["O", 0.7199, 0.3925, 0.5565], ["Si", 0.074, 0.6669, 0.574], ["O", 0.8162, 0.6767, 0.4838], ["O", 0.5555, 0.6667, 0.7424], ["O", 0.7538, 0.2317, 0.9099], ["O", 0.1079, 0.0451, 0.8767], ["Si", 0.367, 0.4616, 0.3687], ["O", 0.7989, 0.4278, 0.7135], ["Si", 0.658, 0.3048, 0.6877], ["Si", 0.4088, 0.1946, 0.3716], ["Si", 0.6683, 0.1867, 0.3386], ["O", 0.5518, 0.1915, 0.7284], ["O", 0.6455, 0.2007, 0.8187], ["Si", 0.1183, 0.9253, 0.8436], ["O", 0.3487, 0.4804, 0.5278], ["O", 0.0478, 0.7715, 0.427], ["Si", 0.9232, 0.5875, 0.721], ["Si", 0.9834, 0.7575, 0.4825], ["O", 0.4547, 0.3212, 0.5631], ["O", 0.5683, 0.2516, 0.3541], ["Si", 0.9211, 0.458, 0.3586], ["O", 0.8076, 0.0431, 0.6287], ["O", 0.6919, 0.1313, 0.3913], ["O", 0.1973, 0.2387, 0.2566], ["O", 0.0396, 0.6752, 0.5161], ["Si", 0.2121, 0.3919, 0.2693], ["Si", 0.8111, 0.0435, 0.7817], ["Si", 0.9665, 0.3323, 0.4572], ["O", 0.0694, 0.6145, 0.6967], ["Si", 0.759, 0.0561, 0.4239], ["O", 0.2995, 0.0869, 0.3307], ["O", 0.7643, 0.9152, 0.5389], ["O", 0.8832, 0.1645, 0.4603], ["O", 0.7881, 0.0753, 0.8407], ["O", 0.0228, 0.7439, 0.6123], ["Si", 0.3677, 0.0753, 0.481], ["Si", 0.1353, 0.035, 0.5445], ["O", 0.3198, 0.5361, 0.7932], ["O", 0.3053, 0.6089, 0.6996], ["Si", 0.4599, 0.8967, 0.3023], ["O", 0.3256, 0.9166, 0.4975], ["O", 0.3311, 0.7407, 0.8499], ["O", 0.874, 0.6914, 0.6951], ["O", 0.351, 0.5031, 0.2383], ["O", 0.1287, 0.9482, 0.7843], ["O", 0.9872, 0.5009, 0.5859], ["O", 0.5682, 0.3741, 0.6659], ["Si", 0.6559, 0.6077, 0.4997], ["O", 0.2871, 0.6604, 0.4847], ["O", 0.7306, 0.635, 0.8068], ["Si", 0.5773, 0.1003, 0.769], ["O", 0.8557, 0.5607, 0.374], ["O", 0.7775, 0.8811, 0.781], ["O", 0.2434, 0.7354, 0.5758], ["O", 0.0762, 0.5997, 0.3487], ["O", 0.3144, 0.944, 0.6726], ["O", 0.9684, 0.049, 0.2136], ["O", 0.7286, 0.2018, 0.2176], ["O", 0.9557, 0.3754, 0.4006], ["O", 0.0688, 0.8295, 0.3334], ["O", 0.5299, 0.9911, 0.8806], ["Si", 0.4104, 0.3515, 0.6693], ["O", 0.8109, 0.4961, 0.8647], ["Si", 0.6553, 0.7234, 0.7921], ["O", 0.7267, 0.8264, 0.3123], ["O", 0.9971, 0.0296, 0.3112], ["Zn", 0.8983, 0.2508, 0.2604], ["O", 0.3472, 0.5097, 0.4239], ["O", 0.1219, 0.3859, 0.4772], ["O", 0.9812, 0.2944, 0.6614], ["O", 0.5547, 0.7134, 0.8386], ["O", 0.2587, 0.1226, 0.5037], ["O", 0.0301, 0.9011, 0.5114], ["O", 0.1532, 0.9773, 0.2515], ["Si", 0.9482, 0.801, 0.6499], ["O", 0.562, 0.0673, 0.2966], ["Si", 0.8396, 0.2043, 0.6313], ["Zn", 0.0533, 0.0316, 0.7456], ["O", 0.7068, 0.2214, 0.6505], ["O", 0.5967, 0.7056, 0.4781], ["Si", 0.8627, 0.9731, 0.5879], ["O", 0.5251, 0.1798, 0.5023], ["Si", 0.5751, 0.3325, 0.5251], ["Si", 0.0816, 0.0756, 0.258], ["Zn", 0.1119, 0.4664, 0.6804], ["Si", 0.0157, 0.7009, 0.3716], ["O", 0.5873, 0.4443, 0.4815], ["Si", 0.6821, 0.1237, 0.8643], ["Si", 0.2076, 0.9391, 0.3027], ["O", 0.3713, 0.0979, 0.4215], ["O", 0.3306, 0.5299, 0.8934], ["O", 0.5048, 0.8447, 0.354], ["Si", 0.3873, 0.9068, 0.8462], ["Si", 0.4475, 0.4646, 0.5691], ["O", 0.8482, 0.8366, 0.6175], ["Si", 0.624, 0.8505, 0.5055], ["O", 0.237, 0.416, 0.3306], ["Si", 0.3881, 0.5568, 0.7374], ["O", 0.6903, 0.0563, 0.7498], ["O", 0.3709, 0.4077, 0.7197], ["O", 0.5012, 0.5963, 0.3419], ["O", 0.303, 0.8666, 0.2927], ["O", 0.8926, 0.3973, 0.4917], ["O", 0.8278, 0.9851, 0.3896], ["O", 0.9793, 0.7724, 0.8584], ["Si", 0.2374, 0.0225, 0.6514], ["Si", 0.861, 0.3825, 0.5508], ["O", 0.0749, 0.3957, 0.2529], ["O", 0.4958, 0.8331, 0.5405], ["Si", 0.2823, 0.5115, 0.4779], ["Zn", 0.2674, 0.7675, 0.6932], ["Si", 0.5589, 0.7516, 0.3206], ["O", 0.6344, 0.9491, 0.4597], ["Si", 0.3378, 0.7895, 0.5239], ["O", 0.3918, 0.4485, 0.6263], ["O", 0.8454, 0.2388, 0.5712], ["O", 0.949, 0.6167, 0.7802], ["O", 0.3009, 0.1848, 0.6679], ["O", 0.8036, 0.1006, 0.3062], ["O", 0.4344, 0.9599, 0.7877], ["O", 0.3912, 0.3301, 0.3775], ["O", 0.8122, 0.3355, 0.3193], ["Si", 0.3841, 0.6288, 0.8441], ["Si", 0.8689, 0.6338, 0.8282], ["O", 0.2617, 0.9309, 0.8643], ["Si", 0.8407, 0.9883, 0.3288], ["O", 0.0731, 0.9496, 0.6753], ["O", 0.4921, 0.7879, 0.2688], ["O", 0.9655, 0.1326, 0.7599], ["O", 0.2182, 0.0117, 0.5908], ["O", 0.0271, 0.079, 0.57], ["O", 0.6089, 0.5927, 0.5595], ["H", 0.7206, 0.1515, 0.1866], ["H", 0.3765, 0.6009, 0.2394], ["H", 0.898, 0.9535, 0.2065], ["H", 0.6491, 0.1377, 0.2387], ["H", 0.3324, 0.4436, 0.8929], ["H", 0.8061, 0.3306, 0.9015], ["H", 0.022, 0.0475, 0.8743], ["H", 0.7332, 0.4151, 0.849]]}, "structure_after_r2scan": {"lattice_angstrom": [[11.0, 0.0, 0.0], [-5.5, 9.526, 0.0], [0.0, 0.0, 26.631]], "sites_fractional": [["Mo", 0.208, 0.7206, 0.0584], ["S", 0.8763, 0.3903, 0.0004], ["S", 0.8757, 0.3884, 0.1168], ["Mo", 0.3751, 0.0541, 0.0579], ["S", 0.0419, 0.7206, 0.9993], ["S", 0.042, 0.7218, 0.117], ["Mo", 0.2084, 0.2207, 0.0576], ["S", 0.8753, 0.8873, 0.9988], ["S", 0.8741, 0.8859, 0.1154], ["Mo", 0.3745, 0.5537, 0.0578], ["S", 0.042, 0.2218, 0.9988], ["S", 0.0426, 0.2218, 0.1161], ["Mo", 0.5404, 0.8859, 0.058], ["S", 0.208, 0.5548, 0.9994], ["S", 0.2087, 0.554, 0.1169], ["Mo", 0.5415, 0.3871, 0.0578], ["S", 0.209, 0.0539, 0.9991], ["S", 0.2084, 0.0545, 0.1165], ["Mo", 0.7069, 0.7199, 0.0574], ["S", 0.3751, 0.3872, 0.9991], ["S", 0.3746, 0.3869, 0.1164], ["Mo", 0.8762, 0.0547, 0.0575], ["S", 0.5403, 0.7202, 0.9988], ["S", 0.5408, 0.7195, 0.1166], ["Mo", 0.7086, 0.2214, 0.0579], ["S", 0.3742, 0.8866, 0.9994], ["S", 0.3749, 0.8875, 0.1169], ["Mo", 0.8752, 0.5555, 0.0584], ["S", 0.5419, 0.2205, 0.9992], ["S", 0.5415, 0.2209, 0.1165], ["Mo", 0.0425, 0.8875, 0.0577], ["S", 0.7084, 0.5538, 0.9991], ["S", 0.7071, 0.5543, 0.1166], ["Mo", 0.0424, 0.3883, 0.0581], ["S", 0.7075, 0.0529, 0.9998], ["S", 0.7089, 0.0531, 0.1157], ["O", 0.7105, 0.3823, 0.5576], ["Si", 0.0685, 0.66, 0.5741], ["O", 0.8103, 0.6689, 0.4861], ["O", 0.5575, 0.6667, 0.7419], ["O", 0.756, 0.2333, 0.9097], ["O", 0.1114, 0.0452, 0.8726], ["Si", 0.3639, 0.4528, 0.3695], ["O", 0.7969, 0.4234, 0.7138], ["Si", 0.6566, 0.3006, 0.6876], ["Si", 0.4052, 0.185, 0.3697], ["Si", 0.6651, 0.1696, 0.3363], ["O", 0.5503, 0.1867, 0.7282], ["O", 0.6465, 0.1997, 0.8184], ["Si", 0.1221, 0.922, 0.8422], ["O", 0.3386, 0.4712, 0.5287], ["O", 0.0386, 0.7654, 0.4275], ["Si", 0.9225, 0.5828, 0.7211], ["Si", 0.9773, 0.7505, 0.4834], ["O", 0.4457, 0.3122, 0.5626], ["O", 0.5604, 0.2342, 0.3503], ["Si", 0.9073, 0.4525, 0.3589], ["O", 0.8055, 0.0386, 0.6292], ["O", 0.6772, 0.1226, 0.3931], ["O", 0.1875, 0.2319, 0.2584], ["O", 0.0364, 0.669, 0.516], ["Si", 0.2045, 0.385, 0.2716], ["Si", 0.8155, 0.0451, 0.7816], ["Si", 0.9573, 0.3282, 0.4572], ["O", 0.0679, 0.6087, 0.6961], ["Si", 0.7463, 0.0508, 0.426], ["O", 0.2853, 0.0789, 0.3309], ["O", 0.7602, 0.9091, 0.5398], ["O", 0.8734, 0.1605, 0.4612], ["O", 0.7921, 0.0779, 0.8402], ["O", 0.0218, 0.7411, 0.6122], ["Si", 0.3628, 0.0671, 0.4799], ["Si", 0.1322, 0.0297, 0.5446], ["O", 0.3231, 0.5351, 0.7933], ["O", 0.3041, 0.6037, 0.6998], ["Si", 0.4387, 0.8846, 0.3013], ["O", 0.3216, 0.9091, 0.4978], ["O", 0.3357, 0.7385, 0.8511], ["O", 0.8733, 0.6866, 0.6953], ["O", 0.3427, 0.4945, 0.2402], ["O", 0.1328, 0.9425, 0.7825], ["O", 0.9774, 0.4949, 0.5867], ["O", 0.5668, 0.3696, 0.6653], ["Si", 0.6493, 0.6003, 0.5007], ["O", 0.2849, 0.6546, 0.4841], ["O", 0.7342, 0.6352, 0.8051], ["Si", 0.58, 0.0984, 0.769], ["O", 0.8424, 0.5552, 0.3752], ["O", 0.7799, 0.8819, 0.7809], ["O", 0.2374, 0.7251, 0.5757], ["O", 0.0627, 0.5945, 0.3488], ["O", 0.3127, 0.9375, 0.6715], ["O", 0.9497, 0.0521, 0.216], ["O", 0.7213, 0.1964, 0.2176], ["O", 0.9425, 0.3697, 0.4008], ["O", 0.0516, 0.8242, 0.3342], ["O", 0.5342, 0.9912, 0.8806], ["Si", 0.4088, 0.3462, 0.6699], ["O", 0.8113, 0.497, 0.8651], ["Si", 0.6582, 0.7237, 0.7915], ["O", 0.7091, 0.8289, 0.3115], ["O", 0.9794, 0.033, 0.3118], ["Zn", 0.8872, 0.2551, 0.261], ["O", 0.3443, 0.4973, 0.4256], ["O", 0.1137, 0.3819, 0.4761], ["O", 0.9812, 0.2909, 0.6607], ["O", 0.5584, 0.7129, 0.8382], ["O", 0.2529, 0.1137, 0.5024], ["O", 0.0245, 0.8932, 0.513], ["O", 0.13, 0.9687, 0.2523], ["Si", 0.9472, 0.7971, 0.6503], ["O", 0.5478, 0.0517, 0.2941], ["Si", 0.8384, 0.2, 0.6313], ["Zn", 0.0563, 0.03, 0.7477], ["O", 0.7063, 0.2182, 0.6504], ["O", 0.5922, 0.7001, 0.4791], ["Si", 0.8603, 0.9682, 0.5884], ["O", 0.5193, 0.1722, 0.502], ["Si", 0.5675, 0.324, 0.5251], ["Si", 0.0643, 0.0718, 0.2586], ["Zn", 0.1114, 0.4608, 0.6814], ["Si", 0.0024, 0.695, 0.372], ["O", 0.5813, 0.4375, 0.4821], ["Si", 0.6855, 0.125, 0.8642], ["Si", 0.1899, 0.9324, 0.3026], ["O", 0.3678, 0.0894, 0.4204], ["O", 0.3363, 0.5249, 0.8929], ["O", 0.4831, 0.8347, 0.354], ["Si", 0.3922, 0.9045, 0.8464], ["Si", 0.4387, 0.4555, 0.5694], ["O", 0.8462, 0.832, 0.6182], ["Si", 0.6184, 0.8435, 0.5074], ["O", 0.2311, 0.4073, 0.3329], ["Si", 0.3902, 0.555, 0.7374], ["O", 0.6964, 0.0596, 0.7491], ["O", 0.3741, 0.4056, 0.7205], ["O", 0.4944, 0.5923, 0.3432], ["O", 0.2828, 0.8574, 0.2916], ["O", 0.8849, 0.3935, 0.4923], ["O", 0.8123, 0.9778, 0.3911], ["O", 0.9821, 0.7713, 0.8575], ["Si", 0.2358, 0.0176, 0.6516], ["Si", 0.8531, 0.3755, 0.5514], ["O", 0.0678, 0.3915, 0.2565], ["O", 0.4893, 0.8228, 0.5426], ["Si", 0.2756, 0.5034, 0.478], ["Zn", 0.265, 0.7612, 0.6922], ["Si", 0.5411, 0.7444, 0.321], ["O", 0.6246, 0.9427, 0.4624], ["Si", 0.3331, 0.7816, 0.5241], ["O", 0.385, 0.4391, 0.6268], ["O", 0.8424, 0.2332, 0.5711], ["O", 0.9504, 0.6121, 0.7802], ["O", 0.2996, 0.1794, 0.6693], ["O", 0.7866, 0.1055, 0.3114], ["O", 0.4399, 0.9555, 0.7877], ["O", 0.3941, 0.3248, 0.3764], ["O", 0.8033, 0.3324, 0.3187], ["Si", 0.3879, 0.6262, 0.8445], ["Si", 0.8705, 0.6324, 0.8277], ["O", 0.2659, 0.9294, 0.863], ["Si", 0.8233, 0.9866, 0.3305], ["O", 0.0722, 0.9448, 0.6754], ["O", 0.4693, 0.7724, 0.2692], ["O", 0.9699, 0.133, 0.7594], ["O", 0.2172, 0.0098, 0.5908], ["O", 0.024, 0.0741, 0.5701], ["O", 0.6001, 0.5839, 0.5602], ["H", 0.7202, 0.1488, 0.1865], ["H", 0.3673, 0.5921, 0.2397], ["H", 0.9054, 0.9702, 0.1947], ["H", 0.6376, 0.1299, 0.2366], ["H", 0.32, 0.431, 0.89], ["H", 0.8138, 0.332, 0.902], ["H", 0.02, 0.0278, 0.8823], ["H", 0.7303, 0.4156, 0.8512]]}, "definitions": "The barrier for holes is the channel's valence edge less the insulator's, and that for electrons is the insulator's conduction edge less the channel's. By our own rule, the glass's valence edge passes over one filled level for every 20 anions, which in oxides usually puts it 0.2 to 0.7 eV under the highest, and with nitrogen can put it further. Its conduction edge passes over up to as many empty levels that are spread over fewer than ten atoms.", "run_times": ["r²SCAN and HSE06 on the channel in our DFT code, 2 runs (3 to 12 atoms): 8 to 30 s each on 16 vCPUs (AMD EPYC, Intel Xeon).", "melt, quench and vibrations of the glass with PET-MAD, 6 runs (116 atoms): 1,247 to 2,965 s each on 4 vCPUs (AMD EPYC, Intel Xeon).", "r²SCAN relaxation of the glass in our DFT code, 6 runs (116 atoms): 167 to 259 s each on 16 vCPUs (AMD EPYC, Intel Xeon).", "levels of the glass in our DFT code, once with HSE06 and twice with dielectric-dependent PBE0, 6 runs (116 atoms): 216 to 389 s each on 16 vCPUs (AMD EPYC, Intel Xeon).", "melt and quench of the film with PET-MAD, 16 runs (140 atoms): 1,826 to 2,728 s each on 4 vCPUs (AMD EPYC).", "relaxation of the sheet on the film with PET-MAD and D3, 16 runs (176 atoms): 410 to 1,169 s each on 4 vCPUs (AMD EPYC).", "r²SCAN+rVV10 relaxation of the stack in our DFT code, 16 runs (176 atoms): 52 to 173 s each on 16 vCPUs (AMD EPYC, Intel Xeon)."]}